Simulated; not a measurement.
{"step": "CH3CH2I* → CH2CH2I* + H*", "covered_by": "chd*, 3 in the cell, or 1.9 a nm²", "abbreviations": {"chd": "1,3-cyclohexadiene, C6H8"}, "face": "Ru(0001)", "about": "Part of a network of reactions for the thermal atomic layer deposition of Ru on itself. The slab was cut from the crystal at rev-vdW-DF2's lattice (a = 2.711, c = 4.276 Å), and is 6.4 Å thick, with its lowest 50% of atoms held. In rev-vdW-DF2's tests of this slab with Cl, CO and an adatom, a finer k-mesh than the energies' moved an energy of adsorption by up to 0.01 eV (0.5%), a wider cell (where the site was the same) by 0.01 eV (0.6%), and more held layers by 0.07 eV (3.3%), where the percentages are of those energies' mean size.", "method": "Plane-wave PAW DFT in our DFT code. rev-vdW-DF2 made the structures and vibrations, from starts that learned potentials proposed, and r²SCAN+rVV10, optB88-vdW and RPBE are single points on those structures. optB88-vdW is close kin to rev-vdW-DF2, so their agreement shows little. RPBE has no dispersion, so it binds large fragments too weakly, to the slab and to each other. A star marks what is adsorbed. Energies are electronic, with no zero-point energy unless they say so. PET-MAD ran with D3 dispersion. The slab is Ru100, with its lowest 50 atoms held, in a cell of 1.59 nm² by 25 Å, with a dipole correction. Its k-mesh is 2×2 shifted for structures and 3×3 shifted for energies, which are extrapolated from a Gaussian smearing of 0.2 eV. Each energy had a search for lower electronic states. rev-vdW-DF2's also tested for a magnet, and the other methods have spin only where it found one. In a bond or a structure the slab's atoms are marked (s) and the layer's (l), and z is from the slab's highest atom under the layer alone. Atoms count as bonded within 1.22 times the sum of their covalent radii plus 0.1 Å, and hollows of different stacking aren't told apart. Wavenumbers are with the slab held still, so by the reduced mass the stretch of a bond to one of its atoms is too low, by up to about half where that atom is much the lighter. The layer is held still too, so the stretch of a heavy atom's bond to one of its light atoms can be several times too low. The layer's copies are spectators, and whatever the equation names is added to them. Every structure has that same count, which stay whole on the slab but are arranged anew, and its energy is taken against the layer alone, as its own search arranged it, which needn't be the lowest way. What is added can squeeze the spectators into the rest of a small cell, which can cost more than on a wide face at this coverage. Only a metal atom that is added, bare or in a complex, may bond to spectators, and not if one of its ligands is their like. Any other bond to one counts as another species, and so as another step. Whether such a layer would form, or last at a process's temperature, isn't tested here. Each reactant and product is at its lowest found, in a cell of its own with the whole layer.", "the_layer_alone_in_rev-vdW-DF2": {"copies_by_their_bonds": {"C to 1 Ru (×3); C to 2 Ru; H to 1 Ru": 3}}, "search": "The learned potential PET-MAD began 18 scans and 40 guesses with the bonds half made, tried tops in 112 further arrangements of the spectators, and refined the lowest. DFT tried 4 of its lowest paths, and a lower one may exist. Moves between sites, of the spectators too, are taken to be faster than the step.", "known_errors": ["Against 15 barriers of small molecules on Ru, Rh, Ir and NiAl, derived from measurements (three are those of functionals that match molecular beams, one of them RPBE), the mean absolute error was 0.41 eV (46% of the mean size) in rev-vdW-DF2, 0.50 (55%) in r²SCAN+rVV10, 0.35 (39%) in optB88-vdW and 0.16 (18%) in RPBE. On average rev-vdW-DF2 put the 7 from the gas 0.56 eV (77%) too low, the 5 splittings on the surface 0.29 eV (31%) too low and the 3 recombinations 0.28 eV (22%) too high. In rev-vdW-DF2, 29 differences between them of over 0.2 eV (0.87 on average) were 58% off, and 86% had the right sign. So rev-vdW-DF2 missed our pass mark (0.2 eV and 25%, with differences under 50% off and 85% right in sign). RPBE met it. Trends between faces are barely tested. No measured case had a halogen, a precursor or a large ligand, or was on Mo or a silicide.", "That check is of clean faces. Among spectators only two values were checked, water's binding among O on Ru and CO's barrier to burning among O on Rh (with 0.44 of a layer, against the measured 0.5), and the mean absolute error was 0.18 eV (20% of the mean size) in rev-vdW-DF2, 0.33 (37%) in r²SCAN+rVV10, 0.18 (21%) in optB88-vdW and 0.27 (30%) in RPBE. These are too few for a pass.", "A lower arrangement may exist. A fragment that is no step's reactant has seldom had such a start.", "Of 161 random states and tops on covered faces, a search twice as long from another seed found one lower by over 0.1 eV for 29 (18%), by 1.12 eV at most, and only a higher one for 25. It found one for 1 of the 2 that had none.", "In 14 random cases with no spin in the narrower cells, VASP's r²SCAN+rVV10 gave the saddles' heights over their two ends within 0.008 eV of this program's on average (1.0% of their mean size), and 0.04 eV at worst."], "outcome": "On the lowest proposed path DFT couldn't converge this step's saddle, so the barrier is only an estimate, which may be too high or too low. The top is no stationary point: DFT relaxed it with its reacting coordinates held where PET-MAD's path was highest, and with springs on any other bond within the adsorbate that was about to part. ", "top_above_the_reactants_eV": {"clean": {"rev-vdW-DF2": 0.1, "r²SCAN+rVV10": 0.13, "optB88-vdW": 0.11, "RPBE": 0.17}}, "top_above_the_free_molecule_eV": {"clean": {"rev-vdW-DF2": -1.33, "r²SCAN+rVV10": -1.51, "optB88-vdW": -1.28, "RPBE": -0.28}}, "in_rev-vdW-DF2": {"apart": {"CH3CH2I*": "I to 3 Ru", "H*": "H to 3 Ru"}, "at_the_top": {"bonds_to_the_slab_Å": {"C1–Ru(s)": [2.37], "H4–Ru(s)": [1.72], "I8–Ru(s)": [2.66, 2.71, 3.05]}, "own_bonds_Å": {"C1–H2": 1.1, "C1–H3": 1.1, "C1–C5": 1.49, "C5–H6": 1.1, "C5–H7": 1.1, "C5–I8": 2.33}, "bader_charge_e": -0.13, "bader_charges_e": {"C1": -0.15, "H2": 0.03, "H3": 0.02, "H4": -0.03, "C5": -0.13, "H6": 0.02, "H7": 0.02, "I8": 0.1}, "work_function_eV": {"the_layer_alone": 3.68, "with_it": 3.62}, "wavenumbers_cm-1": "1028i 63 78 90 119 125 231 283 331 485 704 761 924 973 1026 1079 1166 1373 1396 1686 2886 2919 2960 3037", "to_the_nearest_spectators_Å": ["I8–H(l) 2.87", "I8–H(l) 2.90", "H6–H(l) 3.21"], "structure_Å": "C1 0.00 0.00 2.26; H2 -0.59 0.93 2.24; H3 1.02 0.28 2.59; H4 0.62 -0.88 1.24; C5 -0.62 -1.01 3.16; H6 -0.08 -1.97 3.22; H7 -0.95 -0.65 4.14; I8 -2.60 -1.68 2.15; Ru(s) -0.27 -0.23 -0.08; Ru(s) -1.65 -2.62 -0.15; Ru(s) -3.01 -0.25 -0.12; Ru(s) -4.39 -2.62 -0.13; H(l) -3.92 -4.07 3.06; H(l) -5.33 -2.01 3.07; H(l) 2.39 -3.85 2.41"}}, "notes": ["CH2CH2I* has no energy on this layer, as no state was found in which both stay whole, with no bond between them that would count as another species.", "Some of the clean face's values are from a cell of another width.", "On the clean face, the saddle's mode hardly changes the reacting C–H distance, so it's mainly another motion, such as a turn, a slide or an approach to the slab.", "Past the top further bonds part, to give C2H4* + H* + I*, so the path doesn't end at the equation's products."], "doubts": ["The barrier to getting through the layer from the gas has no estimate here, and may be what limits this step."], "run_times": ["a search for a fragment's layers with the learned potential PET-MAD (226 atoms): 4,389 s on 16 vCPUs (AMD EPYC).", "anneals by molecular dynamics, and relaxations with a learned potential, and not DFT (142 atoms): 111 s on one shared H100.", "relaxations with a learned potential, and not DFT (142 atoms): 1 s on one shared H100.", "rev-vdW-DF2 relaxation of a slab in our DFT code, 4 runs (142 atoms): 220 to 379 s each on 16 vCPUs (AMD EPYC).", "rev-vdW-DF2 single point on a slab in our DFT code, with a search for lower electronic states, 3 runs (142 to 150 atoms): 130 to 1,364 s each on 16 vCPUs (AMD EPYC, Intel Xeon).", "a search for a fragment's poses with the learned potential PET-MAD (108 atoms): 499 s on 16 vCPUs (AMD EPYC).", "a search for a step's saddles with the learned potential PET-MAD, 2 runs (108 to 150 atoms): 1,767 to 1,918 s each on 16 vCPUs (AMD EPYC, Intel Xeon).", "a search for a fragment's poses among spectators with the learned potential PET-MAD (150 atoms): 851 s on 16 vCPUs (Intel Xeon).", "rev-vdW-DF2 search for a saddle and its ends in our DFT code, with the learned potential PET-MAD choosing the steps (150 atoms): 7,552 s on 16 vCPUs (AMD EPYC).", "r²SCAN+rVV10 single point on a slab in our DFT code, with a search for lower electronic states, 2 runs (142 to 150 atoms): 298 to 837 s each on 16 vCPUs (AMD EPYC, Intel Xeon).", "optB88-vdW single point on a slab in our DFT code, with a search for lower electronic states, 2 runs (142 to 150 atoms): 106 to 234 s each on 16 vCPUs (AMD EPYC, Intel Xeon).", "RPBE single point on a slab in our DFT code, with a search for lower electronic states, 2 runs (142 to 150 atoms): 69 to 87 s each on 16 vCPUs (AMD EPYC).", "rev-vdW-DF2 force constants of an adsorbate by finite differences in our DFT code, 2 runs (150 atoms): 1,127 to 1,621 s each on 16 vCPUs (Intel Xeon)."]}